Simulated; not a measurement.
{"formula": "Mg8Ir2Pd", "space_group": "Immm", "property": "Bader charges", "method": {"name": "r²SCAN, with Bader's analysis of the density", "program": "our DFT code", "known_error": "In our tests on over 100 crystals, our DFT code's and VASP's mean charges of an element differed by 0.01 e in the median, and by about 0.3 e at most, in perchlorates, where our DFT code's match a calculation with all the electrons."}, "notes": ["Sites are numbered by element in the order of the structure's list, and are given only where an element's atoms differ by 0.05 e or more.", "A Bader charge is not an oxidation state: in a salt it's usually smaller, and in an alloy it also counts how the atoms share the space.", "Our own script averages the atoms' charges, and gives any maximum of the density on a bond between two like atoms of a non-metal or metalloid to those atoms.", "Electrons between the atoms, as in an electride, count as an atom's unless the density has a maximum there.", "The values leave out spin–orbit coupling."], "caution": "The crystal's structure or ground state is in some doubt; see the notes after the results.", "structure": {"cell": {"a": 4.377, "b": 7.052, "c": 12.696}, "sites": [["Mg", "4g", 0, 0.3072, 0], ["Mg", "4i", 0, 0, 0.1526], ["Mg", "8l", 0, 0.2192, 0.3419], ["Ir", "4j", 0.5, 0, 0.311], ["Pd", "2b", 0, 0.5, 0.5]], "relaxed_in": "r²SCAN", "starting_structure": "a calculated one from the Alexandria database"}, "values": {"mean_charges_e": {"Mg": 1.49, "Ir": -4.24, "Pd": -3.48}, "charges_of_unlike_sites_e": {"Mg1": 1.45, "Mg2": 1.5, "Mg3": 1.51}, "mean_basin_volumes_Å3": {"Mg": 6.7, "Ir": 48.6, "Pd": 45.3}}, "ground_state": {"method": "r²SCAN", "program": "our DFT code", "energy_above_hull_meV_per_atom": 43, "magnetic_order": "none"}, "notes_on_the_results": {"notes": ["The remaining notes are on the crystal's structure and ground state.", "The crystal's relaxation moved far from the starting structure.", "The crystal's relaxation began in space group C2/m with 11 atoms in the primitive cell, and ended within 0.03 Å of the higher symmetry of space group Immm."]}, "run_times": {"this_property": ["Our DFT code, r²SCAN single point with Bader charges (11 atoms, 480 k-points): 31 s on 4 vCPUs (AMD EPYC)."]}}